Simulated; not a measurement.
{"formula": "Sr4RhTaO8", "space_group": "Cmmm", "property": "spin–orbit splittings at the band edges", "method": {"name": "r²SCAN with spin–orbit coupling", "program": "dft", "known_error": "In our tests on 11 semiconductors with no atom heavier than tellurium, r²SCAN's split-off energies were typically 5% under the measured ones (in Carrier and Wei, arXiv:cond-mat/0403409), while its gaps are usually too narrow, and its spin splittings have had only one test against measurement (Sakano et al., arXiv:1205.3005)."}, "notes": ["The bands, and so the gap, were made self-consistent with spin–orbit coupling, with no atom moved.", "The crystal has an inversion, which with time reversal keeps every level twofold, so no band's spins are split.", "Coordinates of k are in the reciprocal axes of the conventional cell.", "The remaining notes are on the crystal's structure and ground state.", "In our tests on compounds of Rh, Ir, Pd, Pt or Au with oxygen or a halogen, the gap in r²SCAN was typically 30 to 50% narrower than HSE06's, which may itself be too wide."], "structure": {"cell": {"a": 5.574, "b": 12.697, "c": 5.568}, "sites": [["Sr", "4i", 0, 0.3524, 0], ["Sr", "4j", 0, 0.1453, 0.5], ["Rh", "2a", 0, 0, 0], ["Ta", "2c", 0.5, 0, 0.5], ["O", "4i", 0, 0.1642, 0], ["O", "4j", 0, 0.34, 0.5], ["O", "8o", 0.2529, 0, 0.2539]], "relaxed_in": "r²SCAN", "starting_structure": "a guess, made by putting other elements into another crystal's structure, and relaxing or resizing it with learned potentials"}, "values": {"r²SCAN_gap_without_the_coupling_eV": 1.93, "r²SCAN_gap_with_the_coupling_eV": 1.92, "valence_top_at": "zone-boundary point k = (0.5, 0.5, 0.5)", "conduction_bottom_at": "zone-boundary point k = (0, 1, 0)", "valence_spin_splitting_meV": 0, "valence_spin_splitting_coefficient_α_eV_Å": 0, "conduction_spin_splitting_meV": 0, "conduction_spin_splitting_coefficient_α_eV_Å": 0}, "ground_state": {"method": "r²SCAN", "program": "dft", "energy_above_hull_meV_per_atom": 0, "magnetic_order": "none"}, "notes_on_the_results": {"notes": ["Without the coupling, neither edge is a threefold level that lies clear of the other bands, so no split-off energy is given."]}, "run_times": {"this_property": ["r²SCAN+SOC single point with band energies (14 atoms, 48 k-points, with a search for the band edges over many further k-points): 17 s on 16 vCPUs (AMD EPYC)."]}}